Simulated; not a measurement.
{"material": "amorphous SiO₂/largely crystalline HfO₂ with an oxide layer of W, at 10.9×10¹⁴ cations/cm²", "family": "thinner and thicker dipole layers between amorphous silica and largely crystalline hafnia", "design": {"dopant": "W", "codopant": null, "share": 50, "cations": 12}, "added_cations_1e14_per_cm2": {"W": 10.88}, "method": "Learned potentials made this structure. NEP89 quenched the two films, and PET-MAD relaxed them, and then, with every mass set to 25 u, melted the middle of the stack at 5000 K, held it at 3200 K for 4.5 ps, cooled it to 1400 K in 9 ps and then to 100 K, and relaxed it. r²SCAN at 500 eV (PAW, Γ point, dipole correction) then relaxed it for up to 12 steps, towards 0.12 eV/Å. Atoms tagged 0 stayed where the potentials put them, and those tagged 2 moved as one body. The undoped stacks' and crystalline oxides' values were calculated beforehand in the DFT code, with the same PAW files. A threshold shift is the vacuum step of a blank, which is the same stack with a layer of HfO₂, less this stack's. Each film's order is measured by the strongest Bragg peak of its outermost 12 cations, which is 1 in a perfect crystal. With only that many atoms, even a glass has a sizeable peak by chance. They are mostly atoms that are held during the melt, so either film can be less ordered nearer the layer. A cell counts only if a chain of bonds to oxygen joins the silica to the hafnia. By our own rule, a bond is within 1.25 times the sum of two covalent radii, or 3.1 Å for Ag, Cd, Hg, Tl, Pb, Bi and Po. This test wasn't applied to the blank's cells, or to those of the check against measurements. The blank's layer has as many cations as this one. What HSE06 adds to the blank is taken from a blank with eight.", "check_against_measurements": "At this dose the method failed its check. With La, Al and Y, mean shifts from the blank were 0.37 V off, where predicting no shift gives 0.29, though the three came out in the measured order. From the stack with no layer, which wasn't the check's zero, they were 0.20 V off. The measured values were interpolated or scaled from other doses, and the other elements and quantities are unchecked at this one. No measured shift was compared for W.", "limits": "There is no silicon channel, gate metal or fixed charge, and the layer was put at the interface by hand. The potentials have no explicit long-range electrostatics. PET-MAD's energies favour large dipoles more than r²SCAN's do, so it probably exaggerates differences between layers. The slab's free faces can set its gap. The melt's height is fixed by an assumed volume for each oxide, which the added thickness mostly repeats.", "zero_of_the_shifts": "The blank only adds HfO₂ to HfO₂, which should shift nothing, yet its vacuum step lies 0.41 ± 0.05 V from that of the stack with no layer, for an unknown cause. So the zero of these shifts is unsure by about that much, and those from the blank were mostly more negative than the measured ones. This layer's mean shift is negative from the blank and positive from the stack with no layer, so the calculation doesn't show which way it moves a threshold.", "threshold_shift_of_all_cells_V": {"mean": -0.392, "standard_error": 0.086, "cells": 108, "mean_from_the_stack_with_no_layer": 0.01}, "r2SCAN": {"vacuum_step_hafnia_less_silica_eV": -2.302, "slab_gap_eV": 2.556, "highest_filled_state_shares": {"O": 0.97, "Si": 0.01, "Hf": 0.0, "W": 0.02}, "lowest_empty_state_shares": {"O": 0.36, "Si": 0.0, "Hf": 0.05, "W": 0.58}, "threshold_shift_V": 0.588, "largest_force_left_eV_per_angstrom": 0.2, "dopants": {"W": {"effective_coordination_number": 4.13, "oxygen_bond_angstrom": 1.815, "share_of_its_oxygens_on_Si": 0.17, "share_of_its_oxygens_on_Hf": 0.4}}, "strongest_Bragg_peak_of_the_outermost": {"Hf": 1.0, "Si": 0.52}, "fewest_bonds_to_cut_to_part_the_films": 4, "Si_O_Si_bridges": 44, "oxygens_on_one_Si": 8, "O_O_bonds": 0}, "structure_from_the_learned_potentials": {"cell_angstrom": [10.5, 10.5, 33.0], "elements": "O Si Si O O Si Si O O Si O O O O O O Si Si O O O O O Si O O O O O Si O O Si Si Si O O O O O Si O Si O O Si O Si O O O O O O Si Si Si O Si O Si O O O O O Si Si Si O O O O O O O Hf O O Hf Hf O Hf O Hf O O Hf O O O Hf O O Hf O Hf O O Hf O O O O Hf O O O Hf Hf O O O Hf O Hf O Hf O O O Hf O Hf O Hf O O O Hf O O Hf O O Hf O Hf O O O Hf O O O O O O O W W O O O O O O W O W O O O W O O W O O W O O O O W W O O W W O O O O O O O O O O O W", "tags": "011101101001001000001100111100000101100011010011010001100011010011011000122121121211212112122221111211222212211222212111211221121211122122112122111111111111111111111111111111111111111111111111", "positions_angstrom": [[3.617, 1.126, 7.468], [7.146, 2.96, 13.179], [8.332, 6.803, 13.771], [7.317, 0.509, 9.701], [2.63, 7.328, 5.642], [6.874, 5.559, 11.583], [3.683, 1.062, 11.339], [6.095, 4.151, 5.878], [5.453, 7.69, 14.1], [1.507, 3.139, 6.264], [9.418, 0.23, 6.095], [2.001, 8.286, 10.088], [2.141, 4.634, 6.025], [0.182, 6.115, 6.087], [6.187, 2.859, 10.197], [10.441, 2.784, 5.932], [6.279, 2.517, 6.069], [1.749, 6.162, 6.418], [7.219, 9.412, 6.947], [8.988, 1.961, 8.018], [5.116, 0.565, 10.833], [7.221, 6.746, 12.611], [2.459, 2.173, 5.368], [8.832, 9.543, 7.048], [6.534, 4.256, 12.435], [5.003, 8.374, 11.32], [5.692, 6.022, 10.616], [0.896, 8.681, 12.429], [9.32, 8.074, 6.652], [2.61, 7.685, 8.737], [4.846, 8.746, 6.408], [6.202, 2.205, 7.668], [6.778, 5.261, 6.869], [10.267, 0.976, 11.5], [9.443, 6.507, 7.023], [9.448, 1.68, 10.335], [7.148, 1.641, 12.208], [1.699, 2.822, 7.859], [9.465, 6.393, 8.655], [7.808, 2.2, 5.617], [9.782, 8.676, 12.274], [3.178, 7.114, 12.77], [3.26, 8.761, 6.185], [9.498, 7.629, 11.02], [5.09, 1.649, 5.352], [9.194, 1.832, 6.393], [2.937, 1.706, 10.036], [1.725, 9.364, 11.237], [9.324, 9.931, 8.547], [8.144, 5.326, 10.618], [3.969, 6.852, 9.051], [2.619, 8.9, 7.663], [6.53, 4.688, 8.369], [3.047, 10.096, 11.85], [6.49, 1.371, 10.77], [3.077, 2.262, 8.495], [6.088, 8.315, 7.314], [6.265, 6.781, 6.824], [9.489, 6.15, 10.292], [7.76, 6.665, 15.262], [3.602, 1.123, 5.837], [0.06, 5.102, 11.077], [8.343, 5.433, 6.524], [1.749, 6.509, 8.025], [0.914, 0.143, 10.698], [9.073, 8.224, 13.633], [5.746, 3.326, 8.746], [8.781, 0.85, 9.145], [5.17, 7.423, 10.023], [5.972, 8.356, 8.947], [3.092, 10.142, 5.335], [4.138, 3.494, 8.595], [4.035, 7.861, 21.922], [0.227, 7.906, 25.642], [0.276, 9.658, 27.597], [6.547, 0.833, 21.793], [1.642, 9.656, 26.122], [1.365, 0.837, 22.024], [6.693, 8.406, 21.932], [6.89, 2.649, 26.14], [0.171, 7.814, 23.613], [5.479, 0.904, 25.652], [8.063, 2.381, 22.219], [8.359, 9.603, 20.027], [9.482, 4.4, 27.232], [1.502, 4.626, 22.098], [8.334, 9.654, 27.662], [2.659, 2.542, 22.167], [9.417, 2.839, 23.641], [8.002, 4.399, 25.854], [6.415, 3.707, 21.851], [6.89, 6.15, 26.14], [3.077, 9.654, 27.656], [8.336, 6.153, 27.662], [1.641, 2.655, 26.119], [6.476, 9.678, 24.088], [5.339, 8.037, 23.511], [4.005, 5.953, 23.509], [3.784, 6.63, 15.944], [6.894, 9.651, 26.136], [1.166, 9.65, 23.928], [3.99, 9.641, 23.752], [5.52, 2.649, 27.613], [5.475, 4.399, 25.654], [1.64, 6.156, 26.122], [2.756, 7.906, 25.838], [8.898, 4.658, 21.766], [8.005, 7.901, 25.849], [9.48, 7.902, 27.232], [5.296, 4.213, 23.455], [6.581, 6.247, 23.764], [5.476, 7.895, 25.653], [8.335, 2.649, 27.665], [9.483, 0.903, 27.231], [5.521, 6.148, 27.613], [2.684, 9.68, 22.193], [0.225, 4.405, 25.64], [5.291, 0.842, 23.533], [5.487, 8.998, 19.735], [9.357, 2.182, 20.56], [0.278, 2.655, 27.598], [10.499, 4.498, 23.503], [6.682, 2.529, 23.988], [4.224, 4.403, 27.234], [5.52, 9.652, 27.603], [4.358, 7.373, 19.61], [1.43, 6.124, 24.018], [2.759, 0.904, 25.836], [0.093, 2.474, 17.841], [4.224, 7.902, 27.234], [0.456, 8.12, 19.071], [5.887, 7.225, 17.811], [0.068, 1.002, 23.551], [2.755, 4.408, 25.838], [0.276, 6.153, 27.598], [5.405, 4.314, 20.159], [0.23, 0.909, 25.64], [4.225, 0.902, 27.233], [3.859, 1.996, 12.65], [1.418, 2.701, 23.879], [8.007, 0.902, 25.845], [8.055, 6.706, 22.304], [3.078, 2.655, 27.649], [3.078, 6.156, 27.653], [1.966, 2.683, 20.181], [2.809, 6.237, 20.456], [8.655, 6.73, 20.355], [9.364, 10.25, 12.11], [4.26, 5.357, 18.6], [1.62, 9.3, 18.743], [10.268, 4.114, 12.73], [1.533, 9.496, 16.87], [3.558, 0.357, 18.343], [4.113, 2.627, 23.732], [1.092, 7.073, 15.65], [1.577, 7.714, 22.16], [9.403, 5.648, 13.418], [2.438, 8.015, 16.068], [10.465, 4.355, 19.573], [4.584, 5.21, 16.789], [3.045, 1.369, 15.159], [3.03, 7.963, 18.004], [9.173, 8.288, 22.544], [5.035, 1.227, 18.074], [6.401, 0.661, 19.094], [1.106, 4.296, 13.721], [2.66, 6.138, 22.218], [8.62, 5.797, 17.991], [8.251, 8.452, 17.272], [4.563, 1.435, 14.395], [8.906, 0.606, 22.73], [9.386, 6.14, 23.794], [3.973, 4.181, 21.686], [3.039, 8.91, 14.637], [0.356, 2.179, 19.494], [6.808, 9.827, 20.648], [4.833, 2.872, 18.764], [5.75, 6.194, 20.55], [4.273, 8.39, 13.097], [8.856, 5.041, 19.749], [5.398, 1.155, 16.32], [0.726, 0.337, 19.3], [6.306, 4.987, 16.525], [3.874, 0.878, 21.926], [3.849, 3.804, 16.159], [0.278, 2.257, 12.334], [6.071, 2.653, 14.346], [4.984, 10.345, 13.77], [7.396, 4.012, 19.515], [2.772, 9.144, 20.209], [8.713, 3.236, 13.517], [7.507, 6.943, 17.073]]}, "structure_after_r2SCAN": {"cell_angstrom": [10.5, 10.5, 33.0], "elements": "O Si Si O O Si Si O O Si O O O O O O Si Si O O O O O Si O O O O O Si O O Si Si Si O O O O O Si O Si O O Si O Si O O O O O O Si Si Si O Si O Si O O O O O Si Si Si O O O O O O O Hf O O Hf Hf O Hf O Hf O O Hf O O O Hf O O Hf O Hf O O Hf O O O O Hf O O O Hf Hf O O O Hf O Hf O Hf O O O Hf O Hf O Hf O O O Hf O O Hf O O Hf O Hf O O O Hf O O O O O O O W W O O O O O O W O W O O O W O O W O O W O O O O W W O O W W O O O O O O O O O O O W", "tags": "011101101001001000001100111100000101100011010011010001100011010011011000122121121211212112122221111211222212211222212111211221121211122122112122111111111111111111111111111111111111111111111111", "positions_angstrom": [[3.617, 1.126, 7.468], [7.097, 2.873, 13.166], [8.286, 6.758, 13.752], [7.298, 0.486, 9.659], [2.63, 7.328, 5.642], [6.843, 5.496, 11.589], [3.665, 0.978, 11.291], [6.095, 4.151, 5.878], [5.199, 7.367, 14.108], [1.507, 3.139, 6.264], [9.418, 0.23, 6.095], [1.945, 8.262, 10.07], [2.141, 4.634, 6.025], [0.182, 6.115, 6.087], [6.16, 2.825, 10.192], [10.441, 2.784, 5.932], [6.279, 2.517, 6.069], [1.749, 6.162, 6.418], [7.219, 9.412, 6.947], [8.988, 1.961, 8.018], [5.092, 0.491, 10.768], [7.146, 6.699, 12.621], [2.459, 2.173, 5.368], [8.832, 9.543, 7.048], [6.482, 4.193, 12.447], [5.031, 8.304, 11.346], [5.691, 5.973, 10.588], [0.837, 8.666, 12.425], [9.32, 8.074, 6.652], [2.61, 7.685, 8.737], [4.846, 8.746, 6.408], [6.202, 2.205, 7.668], [6.778, 5.261, 6.869], [10.23, 0.951, 11.5], [9.443, 6.507, 7.023], [9.408, 1.667, 10.346], [7.094, 1.569, 12.176], [1.699, 2.822, 7.859], [9.465, 6.393, 8.655], [7.808, 2.2, 5.617], [9.725, 8.649, 12.262], [3.016, 7.1, 12.567], [3.26, 8.761, 6.185], [9.449, 7.588, 11.023], [5.09, 1.649, 5.352], [9.194, 1.832, 6.393], [2.922, 1.678, 10.025], [1.672, 9.328, 11.225], [9.324, 9.931, 8.547], [8.136, 5.274, 10.649], [3.969, 6.852, 9.051], [2.619, 8.9, 7.663], [6.53, 4.688, 8.369], [3.021, 10.026, 11.814], [6.454, 1.322, 10.728], [3.077, 2.262, 8.495], [6.088, 8.315, 7.314], [6.265, 6.781, 6.824], [9.473, 6.111, 10.288], [7.71, 6.623, 15.248], [3.602, 1.123, 5.837], [0.047, 5.066, 11.08], [8.343, 5.433, 6.524], [1.749, 6.509, 8.025], [0.879, 0.124, 10.696], [9.002, 8.19, 13.614], [5.746, 3.326, 8.746], [8.767, 0.845, 9.134], [5.188, 7.391, 10.01], [5.972, 8.356, 8.947], [3.092, 10.142, 5.335], [4.138, 3.494, 8.595], [3.55, 7.534, 21.859], [-0.274, 7.535, 25.543], [-0.225, 9.286, 27.498], [6.088, 0.455, 21.71], [1.141, 9.284, 26.023], [0.898, 0.471, 21.911], [6.237, 8.031, 21.878], [6.39, 2.278, 26.042], [-0.275, 7.438, 23.512], [4.978, 0.532, 25.553], [7.604, 2.039, 22.102], [8.012, 9.203, 20.062], [8.981, 4.029, 27.134], [1.004, 4.32, 21.953], [7.834, 9.282, 27.563], [2.202, 2.156, 22.054], [8.956, 2.469, 23.537], [7.501, 4.028, 25.755], [5.916, 3.316, 21.737], [6.39, 5.779, 26.041], [2.576, 9.282, 27.558], [7.835, 5.782, 27.563], [1.14, 2.284, 26.02], [5.992, 9.318, 23.996], [4.851, 7.674, 23.416], [3.527, 5.589, 23.362], [3.27, 6.258, 15.75], [6.393, 9.28, 26.037], [0.704, 9.272, 23.818], [3.513, 9.296, 23.65], [5.02, 2.278, 27.514], [4.974, 4.027, 25.555], [1.14, 5.784, 26.023], [2.256, 7.535, 25.739], [8.394, 4.228, 21.653], [7.504, 7.53, 25.75], [8.98, 7.531, 27.133], [4.823, 3.838, 23.346], [6.096, 5.862, 23.676], [4.975, 7.523, 25.554], [7.834, 2.278, 27.567], [8.982, 0.531, 27.132], [5.02, 5.776, 27.514], [2.231, 9.298, 22.068], [-0.276, 4.033, 25.542], [4.821, 0.475, 23.427], [5.145, 8.595, 19.64], [8.916, 1.798, 20.429], [-0.223, 2.284, 27.499], [10.043, 4.125, 23.399], [6.214, 2.168, 23.887], [3.723, 4.032, 27.135], [5.019, 9.28, 27.504], [3.972, 7.032, 19.374], [0.968, 5.75, 23.934], [2.258, 0.532, 25.737], [-0.33, 2.117, 17.711], [3.723, 7.531, 27.135], [-0.011, 7.787, 18.933], [5.358, 6.908, 17.606], [-0.4, 0.633, 23.438], [2.254, 4.036, 25.739], [-0.224, 5.782, 27.5], [4.919, 3.958, 20.044], [-0.271, 0.538, 25.541], [3.724, 0.531, 27.134], [3.885, 1.876, 12.627], [0.949, 2.349, 23.76], [7.507, 0.53, 25.747], [7.585, 6.365, 22.237], [2.577, 2.283, 27.55], [2.577, 5.785, 27.555], [1.503, 2.362, 20.084], [2.46, 5.867, 20.301], [8.249, 6.361, 20.33], [9.322, 10.227, 12.101], [3.931, 4.961, 18.381], [1.196, 8.919, 18.602], [10.223, 4.07, 12.715], [1.121, 9.186, 16.742], [3.363, -0.146, 18.128], [3.64, 2.252, 23.625], [0.722, 6.971, 15.227], [1.089, 7.314, 22.01], [9.33, 5.591, 13.4], [2.068, 7.77, 15.87], [9.971, 4.004, 19.43], [4.275, 4.963, 16.56], [2.977, 1.086, 15.04], [2.558, 7.57, 17.845], [8.69, 7.948, 22.529], [4.767, 0.853, 17.994], [6.114, 0.275, 19.044], [1.042, 4.264, 13.732], [2.208, 5.772, 22.049], [8.083, 5.517, 17.944], [7.699, 8.214, 17.432], [4.519, 1.254, 14.344], [8.446, 0.258, 22.603], [8.926, 5.756, 23.675], [3.488, 3.825, 21.592], [2.894, 8.724, 14.612], [-0.082, 1.819, 19.365], [6.43, 9.448, 20.586], [4.368, 2.428, 18.753], [5.292, 5.844, 20.409], [4.186, 8.243, 13.06], [8.371, 4.68, 19.669], [5.279, 0.937, 16.282], [0.373, 0.001, 19.156], [5.999, 4.913, 16.171], [3.411, 0.506, 21.808], [3.718, 3.469, 15.948], [0.262, 2.234, 12.323], [6.046, 2.484, 14.341], [4.954, 10.147, 13.747], [6.911, 3.646, 19.407], [2.361, 8.782, 20.068], [8.666, 3.167, 13.483], [7.075, 6.706, 16.976]]}, "notes_on_the_results": {"note": "This is one small cell. Its step scatters from cell to cell by 0.6 to 1.2 V, depending on the layer, so only the mean of many is a prediction. A state's shares are as the DFT code divides it among the atoms, and another division would give other shares. In 25 of the 108 cells in the mean, cutting 3 bonds or fewer would part the two films. The other 83 have a mean shift of −0.36 ± 0.10 V."}, "run_times": ["melt and quench of 2 cells with the learned potential PET-MAD, 64 runs (192 atoms): 2,823 to 6,207 s each on 4 vCPUs (AMD EPYC, Intel Xeon).", "r²SCAN relaxation, 128 runs (192 atoms): 179 to 1,510 s each on 16 vCPUs (AMD EPYC, Intel Xeon).", "HSE06 single point, 4 runs (192 atoms): 663 to 1,367 s each on 16 vCPUs (AMD EPYC, Intel Xeon)."]}